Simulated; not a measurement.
{"formula": "KPu4Cl12", "space_group": "Im-3", "property": "band gap", "method": {"name": "HSE06, without phonons or spin–orbit coupling", "program": "dft"}, "notes": ["HSE06 exaggerates a metal's splitting of the spins, and can make a half-metal of one that really has no such gap, or no moments.", "The calculation keeps the crystal's symmetry, so it could miss a gap that needs orbitals or charges to order, or atoms to pair.", "The remaining notes are on the crystal's structure and ground state.", "A partly filled 5f shell has several states in r²SCAN, and a calculation can end in one that is up to 0.1 eV per atom above the lowest, with another gap and another ranking of the magnetic orders.", "r²SCAN+rVV10 can give a metal moments that are too large, or that the real one lacks, and can choose the wrong order."], "caution": "Some of these results are doubtful; see the notes after them.", "structure": {"cell": {"a": 10.317}, "sites": [["K", "2a", 0, 0, 0], ["Pu", "8c", 0.25, 0.25, 0.25], ["Cl", "24g", 0, 0.1709, 0.2963]], "relaxed_in": "r²SCAN+rVV10", "starting_structure": "a calculated one from the Alexandria database"}, "values": {"band_gap_eV": 0.0, "gap_of_one_spin_eV": 7.16}, "ground_state": {"method": "r²SCAN+rVV10", "program": "dft", "energy_above_hull_meV_per_atom": 97, "band_gap_eV": 0.0, "band_gap_with_spin_orbit_eV": 0.0, "magnetic_order": "ferromagnetic"}, "notes_on_the_results": {"notes": ["It is a half-metal in HSE06: the minority spin has a gap of 7.16 eV, with the Fermi level about 5.0 eV above the gap's lower edge.", "In r²SCAN+rVV10 it is a half-metal too.", "The remaining notes are on the crystal's structure and ground state.", "The ground state's moments on plutonium are the spins alone, without the orbital moments that spin–orbit coupling brings. The real moments on plutonium, and their order, may be quite different, or they may vanish.", "A distortion to a lower symmetry strains the crystal by up to 0.4%, which is averaged out in the structure that is given.", "The ground state's Fermi level lies about 0.1 eV above a gap of about 0.6 eV, with 1 electron between them for every 17 atoms. r²SCAN puts the filled 5f levels of plutonium too high and the empty ones too low, which can close a gap, and then makes its magnetic order unreliable. Such salts are usually insulators, so the real crystal may well have a gap."], "on_the_method": {"known_error": "In our tests HSE06 and r²SCAN disagreed on which magnets are half-metals, as on Co₂MnSi and Co₂FeSi, and we have no test of one spin's gap against measurement."}}, "run_times": {"this_property": ["HSE06 single point with band energies (17 atoms, 3×3×3 k-mesh, bands at 9 k-points, spin-polarised): 15 min on 16 vCPUs (AMD EPYC).", "HSE06 single point with band energies (17 atoms, 3×3×3 k-mesh, bands at 9 k-points, spin-polarised): 2.1 h on 32 vCPUs (Intel Xeon).", "PBEsol+U single point, 3 runs (17 atoms, 4 k-points, spin-polarised): 39 s to 4.4 min each on 4 vCPUs (Intel Xeon), summing to 5.9 min.", "PBEsol+U search for the lowest filling of the orbitals (17 atoms, 4 k-points, spin-polarised, light settings): 12 min on 4 vCPUs (Intel Xeon).", "HSE06 single point with band energies, with its SCF unconverged (17 atoms, 3×3×3 k-mesh, bands at 9 k-points, spin-polarised): 2.9 h on 32 vCPUs (Intel Xeon).", "Together these used 166 vCPU-hours."]}}